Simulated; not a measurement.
{"formula": "Ba2AcRhO6", "space_group": "C2/m", "property": "plasma frequency and Fermi velocity", "method": {"name": "r²SCAN", "program": "The DFT code and BoltzTraP2 26.3.1", "known_error": "In our tests on 28 metals, its plasma frequencies missed the measured ones by 13% in the median and were mostly too high, most of all in the magnets Fe and FeSn, at 1.7 and 2.6 times the measured."}, "notes": ["BoltzTraP2 interpolated the bands from 904 irreducible k-points. The sums over the Fermi surface are at 300 K, without spin–orbit coupling. The plasma frequency is Drude's, unscreened. All electrons are taken to have one mean free path λ, which isn't calculated. Correlations that make electrons heavier are left out.", "These are the figures of the magnetic order that is given, and can change much with that order.", "The remaining notes are on the crystal's structure and ground state.", "Without a U, r²SCAN can turn an insulating oxide or halide with moments into a metal.", "The magnetic orders were compared without spin–orbit coupling, which is strong on Rh, and can change which is lowest.", "r²SCAN can give a metal moments that are too large, or that the real one lacks, and can choose the wrong order."], "structure": {"cell": {"a": 10.472, "b": 6.072, "c": 6.213, "beta": 124.91}, "sites": [["Ba", "4i", 0.2564, 0, 0.7654], ["Rh", "2a", 0, 0, 0], ["Ac", "2d", 0, 0.5, 0.5], ["O", "4i", 0.2191, 0, 0.2861], ["O", "8j", 0.0378, 0.2301, 0.8167]], "relaxed_in": "r²SCAN", "starting_structure": "a calculated one from the Alexandria database"}, "values": {"plasma_frequency_eV": 0.81, "rms_fermi_velocity_1e5_m_per_s": 1.18, "resistivity_times_mean_free_path_1e-16_ohm_m2": 97.5, "lowest_plasma_frequency_eV": 0.59, "highest_plasma_frequency_eV": 1.02, "resistivity_times_mean_free_path_along_best_axis_1e-16_ohm_m2": 69.4, "resistivity_times_mean_free_path_along_worst_axis_1e-16_ohm_m2": 165, "spin_polarisation_of_current_percent": -100}, "ground_state": {"method": "r²SCAN", "program": "dft", "energy_above_hull_meV_per_atom": 31, "magnetic_order": "ferromagnetic"}, "notes_on_the_results": {"notes": ["The plasma frequency is 1.02 eV at 13° from the normal to the bc plane, 0.76 along b and 0.59 at 13° from c, with a root mean square of 0.81.", "The resistivity times λ is 69.4 × 10⁻¹⁶ Ω m² at 16° from the normal to the bc plane, 97.0 along b and 165 at 16° from c, with a harmonic mean of 97.5.", "The mean plasma frequency is 0.00 eV for the majority spin and 0.81 eV for the minority spin, which add in squares. In these sums the two spins have 0.00 and 0.29 states per eV and atom. With one relaxation time, the current's spin polarisation is 100%, in favour of the minority spin."]}, "run_times": {"this_property": ["r²SCAN single point with band energies, 5 runs (10 atoms, 8×8×8 k-mesh, spin-polarised): from 57 s (bands at 150 k-points) to 2.0 min (bands at 904 k-points) on 16 vCPUs (Intel Xeon), summing to 6.2 min.", "BoltzTraP2, band interpolation and Boltzmann transport, 3 runs (10 atoms, 3 bands): from 4 s (366 irreducible k-points) to 6 s (904 irreducible k-points) on 4 vCPUs (AMD EPYC), summing to 15 s.", "Together these used 1.7 vCPU-hours."]}}